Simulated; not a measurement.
{"formula": "SrAl2(PO4)2F2", "space_group": "P2_12_12_1", "property": "elastic stiffness", "method": {"name": "r²SCAN, from the stresses under strains of about 1% with the atoms relaxed, at 0 K", "program": "dft", "known_error": "In our tests of r²SCAN on semiconductors and insulators without moments, the bulk modulus was typically 6% from the measured one (167 crystals), and the shear modulus 4%, mostly too high (57)."}, "notes": ["The constants are the independent ones, in Voigt's notation, with x along a and y in the plane of a and b.", "The first three moduli are a polycrystal's, as Hill's means of Reuss's and Voigt's bounds, and they give the sound speeds and the Debye temperature. The hydrostatic bulk modulus is a single crystal's, in the limit of zero pressure. The minimum conductivity is Cahill's estimate of what vibrations alone would carry in the same solid fully disordered, at high temperature, and isn't the crystal's.", "An elastically stable crystal can still have unstable vibrations.", "The remaining notes are on the crystal's structure and ground state.", "The gap in r²SCAN is typically 20 to 30% too narrow, by our tests."], "structure": {"cell": {"a": 4.668, "b": 12.029, "c": 12.206}, "sites": [["Sr", "4a", 0.2473, 0.0042, 0.2633], ["Al", "4a", 0.0054, 0.1439, 0.5021], ["Al", "4a", 0.2475, 0.2499, 0.1067], ["P", "4a", 0.0278, 0.5345, 0.4993], ["P", "4a", 0.2459, 0.2599, 0.7165], ["O", "4a", 0.0118, 0.8058, 0.7188], ["O", "4a", 0.0324, 0.7936, 0.2933], ["O", "4a", 0.092, 0.1055, 0.0948], ["O", "4a", 0.0983, 0.6045, 0.6026], ["O", "4a", 0.1305, 0.6424, 0.1494], ["O", "4a", 0.1506, 0.1618, 0.644], ["O", "4a", 0.2003, 0.9518, 0.9593], ["O", "4a", 0.214, 0.5262, 0.9528], ["F", "4a", 0.0165, 0.2919, 0.9937], ["F", "4a", 0.2145, 0.2632, 0.4614]], "relaxed_in": "r²SCAN", "starting_structure": "a measured one from the Crystallography Open Database"}, "values": {"bulk_modulus_GPa": 116, "shear_modulus_GPa": 68.4, "young_modulus_GPa": 171, "poisson_ratio": 0.25, "elastically_stable": true, "elastic_constants_GPa": {"C11": 207, "C12": 73.9, "C13": 63.1, "C22": 215, "C23": 68.4, "C33": 209, "C44": 41.1, "C55": 81.1, "C66": 90.6}, "density_g_per_cm3": 3.58, "hydrostatic_bulk_modulus_GPa": 116, "bulk_modulus_bounds_GPa": [116, 116], "shear_modulus_bounds_GPa": [65.8, 70.9], "universal_anisotropy_index": 0.39, "bulk_over_shear_modulus": 1.69, "young_moduli_along_x_y_z_GPa": [173, 178, 179], "linear_compressibilities_along_x_y_z_per_TPa": [2.96, 2.67, 3.02], "longitudinal_sound_speed_km_per_s": 7.6, "transverse_sound_speed_km_per_s": 4.37, "mean_sound_speed_km_per_s": 4.85, "debye_temperature_K": 641, "minimum_lattice_thermal_conductivity_W_per_m_K": 1.8}, "measured": ["Measured on SrAl2(PO4)2F2 (orthorhombic): density 3.59 g/cm³ (calculated from X-ray cell)."], "ground_state": {"method": "r²SCAN", "program": "dft", "energy_above_hull_meV_per_atom": 0, "magnetic_order": "none"}, "run_times": {"this_property": ["r²SCAN relaxation in a fixed cell for the elastic constants, 7 runs (60 atoms, 36 k-points): from 59 s (3 steps) to 85 s (5 steps) on 16 vCPUs, summing to 8.7 min."]}}